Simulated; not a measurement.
{"formula": "Sc2C", "space_group": "P-3m1", "property": "phonon-limited electrical resistivity", "method": {"name": "An attempt at harmonic phonons and their coupling to the electrons by linear response in r²SCAN, without spin–orbit coupling, and then at the Boltzmann equation, whose result our own script scales to the converged plasma energy", "program": "dft", "known_error": "In our tests, several metals that have been made had an imaginary phonon in PBEsol, and of the 48 that didn't, three had one in r²SCAN."}, "notes": ["The DFT code relaxed the crystal again in r²SCAN, where its volume is the same. Linear response gave its harmonic phonons and their coupling to the electrons, on a mesh that stands for a supercell 13 Å wide. The electrons' smearing of 0.4 eV, with which the phonons were calculated, can hide a weak charge-density wave. For the sums over the Fermi surface, the phonons and their coupling were interpolated onto a much denser mesh.", "Spin fluctuations are left out, and if they are strong here they would add to the resistivity.", "The remaining notes are on the crystal's structure and ground state.", "A real form can lie above another if it is made at high pressure or temperature. DFT can also misrank two forms, as r²SCAN puts rutile above anatase, and hcp Co above bcc."], "caution": "The crystal's structure or ground state is in some doubt; see the notes after the results.", "structure": {"cell": {"a": 3.338, "c": 5.611}, "sites": [["Sc", "2d", "1/3", "2/3", 0.2185], ["C", "1a", 0, 0, 0]], "relaxed_in": "r²SCAN", "starting_structure": "a calculated one from the Materials Project"}, "values": {"resistivity_300K_microohm_cm": null}, "ground_state": {"method": "r²SCAN", "program": "dft", "energy_above_hull_meV_per_atom": 26, "magnetic_order": "antiferromagnetic"}, "notes_on_the_results": {"notes": ["No value is given. The ground state has moments, which a run in PBEsol didn't keep, and this calculation is of the crystal without them.", "In r²SCAN it has an imaginary harmonic phonon, of 2.7i meV at q = (0, 0, 0.33) in the reciprocal axes of the cell that is given, but the energy's curvature along that mode is only −0.056 eV/Å². That is small enough to be an error of the meshes or the functional. Over the two modes of that frequency, Sc has 64% of the atoms' mean square displacement and C 36%. That displacement is 100% in the plane of a and b. Sc moves almost rigidly with its nearest neighbours (C). The run stops at the first phonon past about 2.5i meV, so any that it hadn't reached may be more strongly imaginary. There were 3 runs, in which the phonons' mesh, the k-points and the Fermi surface's mesh stood for supercells of the following widths. At 13, 38 and 103 Å, some phonons came out imaginary between the calculated wavevectors, and λ was 0.24. At 17, 33 and 133 Å, a calculated phonon was imaginary, at 2.7i meV. At 17, 50 and 133 Å, the same happened. The last run that gave numbers is the one at 13, 38 and 103 Å. The run's numbers follow all the same. They may be far off.", "By the Boltzmann equation, phonons give a perfect crystal 35.9 μΩ cm at 300 K, as the inverse of its mean conductivity. It is 27.8 in the plane of a and b, and 86.0 along c.", "Carriers, in r²SCAN: a plasma energy of 2.58 eV, 0.83 states per eV per atom at the Fermi level, and a root mean square speed of 0.24 × 10⁶ m/s. The plasma energy is a root mean square over directions. It is 2.92 in the plane of a and b, and 1.71 along c. The density of states is averaged over much less than 0.1 eV, and a mean over that range differs from it.", "Scattering: λ = 0.24, and λ_tr = 0.23 with each collision counted by how much it turns the current. Half of λ_tr comes from phonons under 27.0 meV. The lifetime, by Drude's formula, is 20.5 fs.", "In μΩ cm, the resistivity is 1207 λ_tr over the square of the plasma energy in eV, times 0.86 for how fully 300 K excites the phonons, and times 0.99 for the rest: the current favours the states that scatter least, and the bands change within kT of the Fermi level. With only the temperature and the phonons' excitation changed, as in Ziman's formula, it rises by 0.424% per K at 300 K, and falls to 3.5 μΩ cm at 77 K, where that formula errs high. Half of the resistivity at 77 K comes from phonons under 17.8 meV.", "The mean free path, weighted by the current, is 6.40 nm. A square wire 8 nm wide along a, the best of three directions at right angles, would have 44.4 μΩ cm, if its walls scatter every electron diffusely. Wires in other directions may differ: in our two tests on cubic metals, they gave up to 7% more in NiAl, and about twice as much in ReO₃.", "By Drude's formula, the resistivity is scaled from the plasma energy on the Fermi surface's mesh to the converged one. The mean free path isn't scaled, and its change with the mesh isn't given. With an eighth of the points on the mesh for the Fermi surface, the resistivity comes out within 1%, and the wire's differs by 1%. The full mesh's density of states is within 3% of the converged one. These numbers are from the run at 13, 38 and 103 Å. At q = (0, 0, 0.5) and q = (0.5, 0, 0.5) in the reciprocal axes of the cell that is given, where a distortion would double the primitive cell, the phonons are merely interpolated, so an instability there could be missed. The usual correction of the interpolated phonons, from the Fermi surface's mesh, couldn't be had, so they are interpolated plainly, which can put λ a fifth or more off.", "The remaining notes are on the crystal's structure and ground state.", "The crystal lies 26 meV per atom above another structure of this formula, one built by analogy with a form of Lu₂C, in space group R-3m.", "Only some starts reach its moments, and DFT often gives such a metal moments that the real one lacks, so this one's may not be real."]}, "run_times": {"this_property": ["r²SCAN single point (3 atoms, 196 k-points): 4 s on 4 vCPUs (AMD EPYC).", "r²SCAN relaxation (3 atoms, 847 k-points, 5 steps): 8 s on 4 vCPUs (AMD EPYC).", "r²SCAN relaxation (3 atoms, 4,356 k-points, 3 steps): 7 s on 16 vCPUs (AMD EPYC).", "r²SCAN DFPT electron–phonon coupling with its ground state, Boltzmann resistivity and Eliashberg equations (3 atoms, 972 k-points, 36-point q-mesh, 18,432-point fine k- and q-mesh): 36 min on 16 vCPUs (AMD EPYC).", "r²SCAN DFPT electron–phonon coupling with its ground state, Boltzmann resistivity and Eliashberg equations, stopped early after an imaginary phonon (3 atoms, 600 k-points, 75-point q-mesh): 62 s on 16 vCPUs (AMD EPYC).", "r²SCAN DFPT electron–phonon coupling with its ground state, Boltzmann resistivity and Eliashberg equations, stopped early after an imaginary phonon (3 atoms, 2,025 k-points, 75-point q-mesh): 1.9 min on 60 vCPUs (Intel Xeon).", "Together these used 12 vCPU-hours."]}}